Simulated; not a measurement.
{"fragment": "CH2CCH", "formula": "C3H3", "face": "Ir(100)", "about": "Part of a network of reactions for the thermal atomic layer deposition of Ir on itself. The slab was cut from the crystal at rev-vdW-DF2's lattice (a = 3.859 Å), and is 7.7 Å thick, with its lowest 60% of atoms held. In rev-vdW-DF2 its surface energy is 22% above that of the lowest face that was tried, (111). In rev-vdW-DF2's tests of this slab with Cl, CO and an adatom, a finer k-mesh than the energies' moved an energy of adsorption by up to 0.009 eV (0.5%), a wider cell (where the site was the same) by 0.02 eV (0.9%), and more held layers by 0.06 eV (3.3%), where the percentages are of those energies' mean size. This face is as it was cut. A real clean Ir(100) takes on a denser, nearly hexagonal top layer, which many adsorbates undo, and which wasn't calculated.", "method": "Plane-wave PAW DFT. rev-vdW-DF2 made the structures and vibrations, from starts that learned potentials proposed, and r²SCAN+rVV10, optB88-vdW and RPBE are single points on those structures. optB88-vdW is close kin to rev-vdW-DF2, so their agreement shows little, and RPBE has no dispersion, so it binds large fragments too weakly. A star marks what is adsorbed. Each fragment is alone in its cell on a clean face, where a film that grows is crowded and rough. Energies are electronic, with no zero-point energy unless they say so. The slab is Ir80, with its lowest 48 atoms held, in a cell of 1.19 nm² by 25 Å, with a dipole correction. Its k-mesh is 2×2 shifted for structures and 3×3 shifted for energies, which are extrapolated from a Gaussian smearing of 0.2 eV. Each energy had a search for lower electronic states. rev-vdW-DF2's also tested for a magnet, and the other methods have spin only where it found one. Free molecules and solids were relaxed in rev-vdW-DF2 too, in cells and meshes of their own, and each method has one cutoff for them and the slab. Atoms count as bonded within 1.22 times the sum of their covalent radii plus 0.1 Å, and hollows of different stacking aren't told apart. Wavenumbers are with the slab held still, so by the reduced mass the stretch of a bond to one of its atoms is too low, by up to about half where that atom is much the lighter.", "search": "The learned potential PET-MAD relaxed 112 starts, which were made by docking it at random sites. It then tried 64 changes to the lowest. Another learned potential relaxed 144 more starts. DFT relaxed 2 of the proposed structures.", "known_errors": ["Against 9 binding energies of H, O and small molecules on Ru, Rh and Ir, derived from measurements, the mean absolute error was 0.33 eV (29% of the mean size) in rev-vdW-DF2, 0.49 (43%) in r²SCAN+rVV10, 0.33 (29%) in optB88-vdW and 0.29 (25%) in RPBE. In rev-vdW-DF2, all of them were too strong. RPBE's error is mostly that of NH₃ and two alkanes, which it binds too weakly or not at all. In rev-vdW-DF2, 7 differences between them of over 0.2 eV (0.61 on average) were 25% off, and 100% had the right sign. So rev-vdW-DF2 missed our pass mark (0.2 eV and 25%, with differences under 50% off and 85% right in sign). Trends between faces are barely tested. No measured case had a halogen, a precursor or a large ligand, or was on Mo or a compound.", "A random 75 early fragments were searched again, about three times as hard and from another seed. In rev-vdW-DF2 that found a state over 0.1 eV lower (3% of a mean formation energy) in 6 of them, by at most 0.8 eV. The larger ones among them had had about 50 to 65 starts on PET-MAD, where later ones have 112."], "first_starts_that_became_something_else_on_PET-MAD": {"CH2CC* + H*": 2}, "formation_energy_eV": {"reaction": "3 CH4(g) → CH2CCH* + 4.5 H2(g)", "rev-vdW-DF2": 1.62, "r²SCAN+rVV10": 1.78, "optB88-vdW": 1.72, "RPBE": 2.76, "range": "1.14 eV, 58% of their mean size (0.16 eV without RPBE)", "signs": "agree"}, "in_rev-vdW-DF2": {"bonded": "C to 2 Ir (×2); C to 1 Ir", "bonds_to_the_slab_Å": {"C1–Ir(s)": [2.07, 2.11], "C3–Ir(s)": [2.06, 2.18], "C4–Ir(s)": [2.19]}, "own_bonds_Å": {"C1–H2": 1.1, "C1–C3": 1.45, "C3–C4": 1.43, "C4–H5": 1.09, "C4–H6": 1.1}, "bader_charge_e": -0.35, "bader_charges_e": {"C1": -0.24, "H2": 0.07, "C3": -0.21, "C4": -0.09, "H5": 0.06, "H6": 0.06}, "work_function_eV": {"clean": 5.81, "with_it": 5.34}, "d_band_centre_of_the_bonded_atoms_when_clean_eV": -2.02, "largest_move_of_a_slab_atom_Å": 0.15, "wavenumbers_cm-1": "193 253 341 381 450 484 629 741 746 915 927 1052 1089 1289 1417 2987 3005 3102", "poses_and_their_eV_above_it_on_the_structures_mesh": [["C to 2 Ir (×2); C to 1 Ir", 0.0], ["C to 2 Ir (×2); C to 1 Ir", 0.37]], "structure_Å": "C1 0.00 0.00 1.53; H2 0.03 -0.54 2.48; C3 0.00 1.45 1.51; C4 0.90 2.30 2.22; H5 0.60 3.32 2.48; H6 1.64 1.85 2.89; Ir(s) -1.32 -0.62 0.05; Ir(s) 1.40 -0.60 0.07; Ir(s) -1.32 2.12 0.08; Ir(s) 1.49 2.19 0.12"}, "run_times": ["a search for a fragment's poses with the learned potential PET-MAD (86 atoms): 580 s on 16 vCPUs (AMD EPYC).", "relaxations with a learned potential, and not DFT (86 atoms): 6 s on one shared H100.", "rev-vdW-DF2 relaxation of a slab, 3 runs (80 to 86 atoms): 58 to 397 s each on 16 vCPUs (Intel Xeon).", "rev-vdW-DF2 single point on a slab, with a search for lower electronic states, 3 runs (80 to 86 atoms): 29 to 641 s each on 16 vCPUs (AMD EPYC).", "r²SCAN+rVV10 single point on a slab, with a search for lower electronic states, 2 runs (80 to 86 atoms): 193 to 314 s each on 16 vCPUs (AMD EPYC).", "optB88-vdW single point on a slab, with a search for lower electronic states, 2 runs (80 to 86 atoms): 49 to 86 s each on 16 vCPUs (AMD EPYC).", "RPBE single point on a slab, with a search for lower electronic states, 2 runs (80 to 86 atoms): 56 to 72 s each on 16 vCPUs (AMD EPYC).", "rev-vdW-DF2 force constants of an adsorbate by finite differences in the DFT code (86 atoms): 704 s on 16 vCPUs (AMD EPYC)."]}